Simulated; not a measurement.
{"conductor": "Cu (fcc)", "boundary": "Σ5 (310)[001] symmetric tilt boundary", "disorientation_deg": 36.9, "guest": "Sc", "series": ["The resistance that guests add to the Σ5 (310)[001] symmetric tilt boundary of Cu (fcc)", "The resistance that Sc adds to conductors' grain boundaries"], "method": "Landauer transmission at zero bias between two semi-infinite perfect crystals, from plane-wave PAW DFT in our DFT code, in r²SCAN, PBEsol and LAK (the meta-GGA of Lebeda, Aschebrock and Kümmel), all on one structure. The junction's potential comes from a slab of 84 atoms, with about 15 Å or more of each crystal, k-points that span 38 Å or more, a Gaussian smearing of 0.1 eV and no search for lower electronic states. Each crystal's potential comes from a bulk run of its own. The plane waves fade out smoothly around 450 eV in r²SCAN, 360 eV in PBEsol and 570 eV in LAK. The conductance per area, G, is averaged over the electrons' energies at 300 K, with the atoms at rest, and is summed over 1,324 inequivalent k-points in r²SCAN, which the program refined. With G₁ and G₂ the perfect crystals' ballistic conductances, the specific resistance is 1/G − (1/G₁ + 1/G₂)/2, a formula that takes the arriving electrons' directions to be randomised. 1 fΩ m² is 10⁻¹⁵ Ω m². Those sizes and methods are of the cell with 4.95 guests per nm². The clean boundary has the same cutoffs, in its own repeat.", "structure_found_by": "The clean boundary is flat, ordered and at 0 K. 1,189 trials on interatomic potentials, ranked by the learned potential PET-MAD, proposed its forms. r²SCAN relaxed the best in a periodic bicrystal, whose boundaries are about 12 Å apart, and this is the lowest that ended soundly, or the simplest that ties with it. It was then set between two perfect crystals at r²SCAN's lattice, which were held at the offset of that bicrystal's grains, and r²SCAN relaxed the 17 Å between them again, in a slab with about 7 Å or more of each. At 1.24 guests per nm², a learned potential proposed the guest's sites, r²SCAN relaxed 7 of them, and the lowest sound one was taken. Each denser cell starts from that site in a smaller repeat, with no new search, so it needn't be the lowest form at its coverage, and whether it would form wasn't calculated. Every cell was relaxed as a bicrystal with guests at one of its two boundaries, whose grains could part and slide, and then between perfect crystals as the clean one was. The guests are an ordered array, and not a random one. The dilute guest had no moment over 0.1 μB, so no cell has spin.", "tests": "On 15 ordered grain boundaries in 11 conductors, 25 Å of each crystal in the slab changed the resistance by at most 0.5%. Relaxing a region about 10 Å thicker around each of those boundaries changed its resistance by at most 2%. As a second code, SIESTA with TBtrans repeated 200 of our smaller ordered boundaries in PBEsol, on the same structures and by the same formula. Of those, 95 had a guest, and 183 were drawn at random. It gave no result on 2 more. Our DFT code's whole resistance differed from SIESTA's by a median 1.3%, and by at most 20%. In seven null tests, in which the guest was the host's own atom in a shaken supercell, the resistance came within 1.5% of the clean boundary's, and our margin for a real change is twice that. Without the refined run, what the guests add in the main method moved by a median 0.2% of the clean boundary's resistance, and by at most 3%, in 51 cells of 19 cases. A null test at copper's coherent twin was then 3.6% off, so without that run the margin is 7% at a boundary that reflects under a tenth.", "lab_check": "We found no usable measurement of what a known amount of an impurity adds to a boundary's resistance. On elemental metals' clean boundaries this method missed its lab check, as in earlier studies, since real polycrystals resisted up to several times as much.", "the_dilute_site": {"about": "In r²SCAN, PBEsol and RPBE, on r²SCAN's structures, scaled to each method's lattice, at a fixed length and at 0 K. A negative energy favours the boundary over the guest's lowest site in the bulk. In 20 tests, twice the area moved such an energy by about 0.04 eV on average (3 to 6% of the mean size), and by 0.2 eV at most. The lab check above isn't of these energies.", "sort": "in place of Cu", "distance_from_the_boundary's_plane_A": 0.0, "segregation_energy_eV": {"r²SCAN": -1.44, "PBEsol": -1.42, "RPBE": -1.22}}, "by_coverage": [{"guests_per_nm2": 1.24, "guests'_spacing_along_their_rows_and_between_those_A": [9.1, 8.8], "doubts": ["Some of these results are doubtful; see the notes after them."], "results": {"r²SCAN": {"specific_resistance_fOhm_m2": 0.222, "conductance_per_fOhm_m2": 0.9127, "perfect_crystal's_ballistic_conductance_per_fOhm_m2": 1.15, "percent_of_channels_reflected": 20.3, "program's_estimate_of_the_k_sum's_error_in_the_conductance_percent": 0.7}, "PBEsol": {"specific_resistance_fOhm_m2": 0.224, "conductance_per_fOhm_m2": 0.913, "perfect_crystal's_ballistic_conductance_per_fOhm_m2": 1.15, "percent_of_channels_reflected": 20.5, "program's_estimate_of_the_k_sum's_error_in_the_conductance_percent": 0.7}, "LAK": {"specific_resistance_fOhm_m2": 0.224, "conductance_per_fOhm_m2": 0.9093, "perfect_crystal's_ballistic_conductance_per_fOhm_m2": 1.14, "percent_of_channels_reflected": 20.4, "program's_estimate_of_the_k_sum's_error_in_the_conductance_percent": 0.6}}, "clean_boundary's_specific_resistance_fOhm_m2": {"r²SCAN": 0.153, "PBEsol": 0.151, "LAK": 0.157}, "added_resistance_fOhm_m2": {"r²SCAN": 0.07, "PBEsol": 0.073, "LAK": 0.067}, "added_as_percent_of_the_clean": {"r²SCAN": 46, "PBEsol": 48, "LAK": 43}, "agreement": "All 3 methods with a value have it raise the resistance, by 43% to 48%.", "in_r²SCAN": {"guest's_neighbours_within_1.25_times_its_shortest_bonds_A": {"Cu": [2.71, 2.71, 2.73, 2.73, 2.73, 2.73, 2.86, 2.86, 2.86, 2.86, 2.88, 2.88, 2.9, 2.9]}, "widening_over_the_clean_boundary_A": 0.08, "grains'_slide_from_the_start_A": 0.0, "largest_change_in_a_distance_under_3.5_A_from_the_start_A": 0.02, "guest's_Bader_charge_e": 1.63}, "notes_on_the_results": {"doubts": ["In r²SCAN and PBEsol and LAK this cell or the clean one lacks the second, refined self-consistent run, so their difference is less sure."]}}, {"guests_per_nm2": 2.47, "guests'_spacing_along_their_rows_and_between_those_A": [6.7, 6.1], "doubts": ["Some of these results are doubtful; see the notes after them."], "results": {"r²SCAN": {"specific_resistance_fOhm_m2": 0.302, "conductance_per_fOhm_m2": 0.8507, "perfect_crystal's_ballistic_conductance_per_fOhm_m2": 1.15, "percent_of_channels_reflected": 25.7, "program's_estimate_of_the_k_sum's_error_in_the_conductance_percent": 0.6}, "PBEsol": {"specific_resistance_fOhm_m2": 0.307, "conductance_per_fOhm_m2": 0.8483, "perfect_crystal's_ballistic_conductance_per_fOhm_m2": 1.15, "percent_of_channels_reflected": 26.1, "program's_estimate_of_the_k_sum's_error_in_the_conductance_percent": 0.6}, "LAK": {"specific_resistance_fOhm_m2": 0.304, "conductance_per_fOhm_m2": 0.8482, "perfect_crystal's_ballistic_conductance_per_fOhm_m2": 1.14, "percent_of_channels_reflected": 25.8, "program's_estimate_of_the_k_sum's_error_in_the_conductance_percent": 0.6}}, "clean_boundary's_specific_resistance_fOhm_m2": {"r²SCAN": 0.153, "PBEsol": 0.151, "LAK": 0.157}, "added_resistance_fOhm_m2": {"r²SCAN": 0.149, "PBEsol": 0.156, "LAK": 0.147}, "added_as_percent_of_the_clean": {"r²SCAN": 98, "PBEsol": 103, "LAK": 94}, "agreement": "All 3 methods with a value have it raise the resistance, by 94% to 103%.", "in_r²SCAN": {"guest's_neighbours_within_1.25_times_its_shortest_bonds_A": {"Cu": [2.72, 2.72, 2.73, 2.73, 2.73, 2.73, 2.86, 2.86, 2.87, 2.87, 2.93, 2.93, 2.93, 2.93]}, "widening_over_the_clean_boundary_A": 0.13, "grains'_slide_from_the_start_A": 0.0, "largest_change_in_a_distance_under_3.5_A_from_the_start_A": 0.3, "guest's_Bader_charge_e": 1.63}, "notes_on_the_results": {"doubts": ["In r²SCAN and PBEsol and LAK this cell or the clean one lacks the second, refined self-consistent run, so their difference is less sure."]}}, {"guests_per_nm2": 4.95, "guests'_spacing_along_their_rows_and_between_those_A": [3.6, 5.6], "doubts": ["Some of these results are doubtful; see the notes after them."], "results": {"r²SCAN": {"specific_resistance_fOhm_m2": 0.333, "conductance_per_fOhm_m2": 0.8294, "perfect_crystal's_ballistic_conductance_per_fOhm_m2": 1.15, "percent_of_channels_reflected": 27.6, "program's_estimate_of_the_k_sum's_error_in_the_conductance_percent": 0.5}, "PBEsol": {"specific_resistance_fOhm_m2": 0.338, "conductance_per_fOhm_m2": 0.8273, "perfect_crystal's_ballistic_conductance_per_fOhm_m2": 1.15, "percent_of_channels_reflected": 28.0, "program's_estimate_of_the_k_sum's_error_in_the_conductance_percent": 0.5}, "LAK": {"specific_resistance_fOhm_m2": 0.333, "conductance_per_fOhm_m2": 0.8277, "perfect_crystal's_ballistic_conductance_per_fOhm_m2": 1.14, "percent_of_channels_reflected": 27.6, "program's_estimate_of_the_k_sum's_error_in_the_conductance_percent": 0.5}}, "clean_boundary's_specific_resistance_fOhm_m2": {"r²SCAN": 0.153, "PBEsol": 0.151, "LAK": 0.157}, "added_resistance_fOhm_m2": {"r²SCAN": 0.18, "PBEsol": 0.187, "LAK": 0.176}, "added_as_percent_of_the_clean": {"r²SCAN": 118, "PBEsol": 124, "LAK": 112}, "agreement": "All 3 methods with a value have it raise the resistance, by 112% to 124%.", "in_r²SCAN": {"guest's_neighbours_within_1.25_times_its_shortest_bonds_A": {"Cu": [2.69, 2.69, 2.7, 2.7, 2.7, 2.7, 2.91, 2.91, 2.91, 2.91, 2.91, 2.91, 2.99, 2.99]}, "widening_over_the_clean_boundary_A": 0.29, "grains'_slide_from_the_start_A": 0.0, "largest_change_in_a_distance_under_3.5_A_from_the_start_A": 0.2, "guest's_Bader_charge_e": 1.62}, "notes_on_the_results": {"doubts": ["In r²SCAN and PBEsol and LAK this cell or the clean one lacks the second, refined self-consistent run, so their difference is less sure."]}}], "the_boundary": {"about": "In r²SCAN, for the clean boundary in the periodic bicrystal. A bond joins atoms within 3.05 Å. An atom is disturbed if its neighbours lie, as a root mean square, over a tenth of the shortest bond from their places in either grain.", "lattice_constants_A": [3.576, 3.576, 3.576], "energy_J_m2": 0.972, "excess_volume_A3_per_A2": 0.33, "repeat's_area_A2": 20.2, "the_boundary's_plane_is": "a mirror", "disturbed_atoms_per_nm2": 29.7, "net_bonds_missing_per_nm2": 14.8, "shortest_distances_A": {"bicrystal": {"Cu–Cu": 2.29}, "bulk": {"Cu–Cu": 2.53}}}, "structure_at_4.95_guests_per_nm2": {"guest's_place_among_the_atoms_between_counted_from_0": 15, "repeat_in_the_plane_A": [[3.5757, 0.0, 0.0], [0.0, 5.6536, 0.0]], "lower_crystal": {"fills_the_heights_below_A": 2.97, "vectors_A": [[-3.5757, 0.0, 0.0], [0.0, -5.6536, 0.0], [1.7878, -1.6961, 0.5654]], "atoms_A": [["Cu", 2.683, 4.81, 6.08]]}, "atoms_between_A": [["Cu", 0.895, 1.985, 3.252], ["Cu", 2.683, 0.288, 3.812], ["Cu", 0.895, 4.243, 4.374], ["Cu", 2.683, 2.546, 4.951], ["Cu", 0.895, 0.849, 5.511], ["Cu", 2.683, 4.811, 6.062], ["Cu", 0.895, 3.111, 6.633], ["Cu", 2.683, 1.404, 7.214], ["Cu", 0.895, 5.368, 7.768], ["Cu", 2.683, 3.696, 8.303], ["Cu", 0.895, 1.957, 8.889], ["Cu", 2.683, 0.286, 9.527], ["Cu", 0.895, 4.259, 10.036], ["Cu", 2.683, 2.586, 10.47], ["Cu", 2.683, 4.627, 11.712], ["Sc", 0.895, 0.983, 11.712], ["Cu", 2.683, 2.586, 12.955], ["Cu", 0.895, 4.259, 13.388], ["Cu", 2.683, 0.286, 13.897], ["Cu", 0.895, 1.957, 14.536], ["Cu", 2.683, 3.696, 15.121], ["Cu", 0.895, 5.368, 15.656], ["Cu", 2.683, 1.404, 16.211], ["Cu", 0.895, 3.111, 16.792], ["Cu", 2.683, 4.811, 17.363], ["Cu", 0.895, 0.849, 17.913], ["Cu", 2.683, 2.546, 18.473], ["Cu", 0.895, 4.243, 19.05], ["Cu", 2.683, 0.288, 19.613], ["Cu", 0.895, 1.985, 20.173]], "upper_crystal": {"fills_the_heights_above_A": 20.454, "vectors_A": [[3.5757, 0.0, 0.0], [0.0, 5.6536, 0.0], [-1.7878, 1.6961, 0.5654]], "atoms_A": [["Cu", 0.895, 0.853, 17.91]]}}, "run_times": ["r²SCAN relaxation between two leads, in our DFT code (54 atoms): 11 s on one H200.", "r²SCAN relaxation of a bicrystal and its third vector, in our DFT code, 2 runs (80 to 160 atoms): 104 to 184 s each on 32 vCPUs (AMD EPYC, Intel Xeon).", "r²SCAN relaxation of a bicrystal and its third vector, in our DFT code, 2 runs (80 to 160 atoms): 12 s each on one H200.", "r²SCAN relaxation between two leads, in our DFT code, 3 runs (54 to 216 atoms): 108 to 1,129 s each on 32 vCPUs (AMD EPYC 9755, Intel Xeon).", "r²SCAN transmission in our DFT code, 2 runs (84 to 336 atoms): 52 to 384 s each on one H100.", "PBEsol transmission in our DFT code (336 atoms): 417 s on one H100.", "LAK transmission in our DFT code (336 atoms): 515 s on one H100.", "PBEsol transmission in our DFT code, 3 runs (84 to 168 atoms): 1,316 to 1,889 s each on 32 vCPUs (Intel Xeon).", "LAK transmission in our DFT code, 3 runs (84 to 168 atoms): 1,799 to 3,727 s each on 32 vCPUs (Intel Xeon).", "r²SCAN transmission in our DFT code, 2 runs (84 to 168 atoms): 883 to 1,567 s each on 32 vCPUs (AMD EPYC, Intel Xeon).", "r²SCAN relaxation of a bicrystal and its third vector, in our DFT code, 2 runs (40 atoms): 17 to 93 s each on 16 vCPUs (AMD EPYC, Intel Xeon 6975P-C)."]}